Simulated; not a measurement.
{"formula": "KRhBeH6", "space_group": "P312", "property": "band gap", "method": {"name": "HSE06, without phonons or spin–orbit coupling, but for the values that name the coupling", "program": "dft", "known_error": "In our tests on 13 compounds of Ru, Rh or Os without moments, to which it gave under 2.3 eV, HSE06's gap was always wider than the measured one, by 0.35 eV on average."}, "notes": ["If this gap lies between the filled and the empty d levels of Rh, excitations within that shell can absorb light far below it.", "HSE06's band edges were sought on its k-mesh, at points where the ground state's bands lie at or near their edges, and where its own levels pointed to a narrower gap. So a place that symmetry doesn't fix is usually taken from those bands, and is only rough.", "Coordinates of k are in the reciprocal axes of the conventional cell."], "structure": {"cell": {"a": 4.336, "c": 5.767}, "sites": [["K", "1a", 0, 0, 0], ["Rh", "1d", "1/3", "2/3", 0.5], ["Be", "1f", "2/3", "1/3", 0.5], ["H", "6l", 0.0087, 0.3652, 0.3394]], "relaxed_in": "r²SCAN", "starting_structure": "a calculated one from the Alexandria database"}, "values": {"band_gap_eV": 2.71, "gap_type": "indirect", "valence_top_at": "near k = (0, 0, 0.32)", "conduction_bottom_at": "near k = (0.33, 0.33, 0.4)", "least_direct_gap_eV": 3.92, "least_direct_gap_at": "H", "band_gap_with_spin_orbit_eV": 2.65}, "ground_state": {"method": "r²SCAN", "program": "dft", "energy_above_hull_meV_per_atom": 43, "band_gap_eV": 1.98, "magnetic_order": "none"}, "notes_on_the_results": {"notes": ["The gap with spin–orbit coupling is HSE06's, less the 0.06 eV that the coupling takes from the gap in r²SCAN on this structure."]}, "run_times": {"this_property": ["HSE06 single point with band energies (9 atoms, 108 k-points, bands at 3 k-points): 15 s on 16 vCPUs (Intel Xeon).", "r²SCAN+SOC single point with band energies (9 atoms, 108 k-points, with a search for the band edges over many further k-points): 8 s on 16 vCPUs (Intel Xeon).", "Together these used 6.1 vCPU-minutes.", "Of these, the runs added for a study of the band edges with spin–orbit coupling (methods run: r²SCAN+SOC) used 2.1 vCPU-minutes.", "A calculation may also rest on runs that weren't added for it."]}}